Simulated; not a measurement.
{"formula": "Ag3TaS4", "space_group": "P-43m", "property": "core-level binding energy in X-ray photoemission", "of": {"line": "S 2p3/2"}, "method": {"name": "HSE06 without the valence electrons' spin–orbit coupling, with a core electron taken out of one atom in a supercell of 32 atoms, and the valence electrons relaxed (ΔSCF)", "program": "dft", "known_error": "In our tests without moments, this calculation in HSE06 missed 25 measured lines of B to Ti by 0.45 eV on average, mostly on the low side."}, "notes": ["The hole leaves the supercell charged. The DFT code adds 0.48 eV for its periodic images, with the electrons' permittivity of 4.6 that it gives in r²SCAN.", "Counted from the valence band's top, an energy tells as much of that top as of the atom's charge, and a spectrum that is counted from the Fermi level would lie higher.", "The energies are the calculation's own, with no measured line to set their scale. In the supercell, the DFT code's search for a lower state of the electrons was off. Satellites, vibrations and surfaces are left out.", "The remaining notes are on the crystal's structure and ground state.", "r²SCAN+rVV10 puts Cu's and Ag's filled d levels too high, so such a compound's gap is typically 0.6 to 1.1 eV too narrow, and can close."], "structure": {"cell": {"a": 6.015}, "sites": [["Ag", "3c", 0, 0.5, 0.5], ["Ta", "1b", 0.5, 0.5, 0.5], ["S", "4e", 0.2762, 0.2762, 0.2762]], "relaxed_in": "r²SCAN+rVV10", "starting_structure": "a calculated one, made by putting other elements into a structure from the Materials Project or the Crystallography Open Database and relaxing it with the learned potential PET-OMat"}, "values": {"binding_energy_from_the_valence_band_top_eV": 160.9, "counted_from": "the valence band's top"}, "ground_state": {"method": "r²SCAN+rVV10", "program": "dft", "energy_above_hull_meV_per_atom": 34, "magnetic_order": "none"}, "notes_on_the_results": {"notes": ["The same calculation in plain r²SCAN gives 163.35 eV. Part of that difference is the core's own, and alike in all of the element's crystals."]}, "run_times": {"this_property": ["HSE06 single point (8 atoms, 32 k-points): 16 s on 16 vCPUs (Intel Xeon).", "r²SCAN DFPT permittivity and Born charges with their ground state (8 atoms, 5×5×5 k-mesh, further k-points of its own for the field's response): 20 s on 4 vCPUs (AMD EPYC).", "pydefect, image-charge correction: 3 s on 4 vCPUs (AMD EPYC).", "HSE06 ΔSCF core-level binding energy from a ground state and a spin-polarised core-hole run (32 atoms, 2×2×2 k-mesh): 9.0 min on 16 vCPUs (AMD EPYC).", "r²SCAN+rVV10 single point (8 atoms, 32 k-points): 6 s on 4 vCPUs (AMD EPYC).", "r²SCAN single point (8 atoms, 32 k-points): 7 s on 4 vCPUs (AMD EPYC).", "r²SCAN ΔSCF core-level binding energy from a ground state and a spin-polarised core-hole run (32 atoms, 2×2×2 k-mesh): 29 s on 16 vCPUs (AMD EPYC).", "Together these used 2.6 vCPU-hours."]}}